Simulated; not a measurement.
{"formula": "La2RhAg2", "space_group": "C2/m", "property": "orbital make-up of the electronic states", "method": {"name": "r²SCAN, with Löwdin's projections of the states", "program": "our DFT code", "known_error": "In our tests on 61 crystals, our DFT code and VASP agreed within 0.05 eV on a centre and 1 point on a share nine times in ten, but another choice of orbitals often changes a share by 10 to 60% of itself, and typically moves a centre by 0.1 eV, or by 0.3 for an early metal's d and 0.7 for a metal's p."}, "notes": ["Our DFT code projects the states on free atoms' orbitals, made orthogonal by Löwdin's method, and our own script averages over energy, so counts and shares are approximate.", "A shell's centre is the mean energy of the middle 80% of its filled states, over all its element's atoms, and its marks are the means around their 10% and 90% points. Its count includes its share of the bonds, so a formally empty shell has one too.", "Energies are from the Fermi level, and states are counted down to −12 eV, or −17 for La 5d. A shell may have gaps between its marks, so its centre is a mean and needn't be a level. Weight in a distant band can pull a mark far out, and the centre too.", "Densities of states are of both spins, and are converged to about 5%, except beside narrow peaks and in dips. Those at the Fermi level are averaged over about 0.1 eV, so beside a steep edge they take in its tail.", "The rest of the states lies in shells that aren't named, such as most elements' outer s, or in no orbital, as between the atoms. Most metals' empty p shells aren't projected on, so their neighbours' counts and shares take in part of that weight.", "The d shell of La is wide enough to take in part of the neighbours' states, so its weight in the filled states and at the Fermi level can be too high.", "The f shell of La is empty in the free atom, so its count is mixed in from other states, and its weight in the filled states and at the Fermi level depends much on the projection."], "values": {"filled_shells": {"La 5d": {"electrons_per_atom": 2.2, "centre_eV": -2.01, "lower_mark_eV": -4.8, "upper_mark_eV": -0.3}, "La 4f": {"electrons_per_atom": 0.2, "centre_eV": -1.94, "lower_mark_eV": -4.8, "upper_mark_eV": -0.3}, "Rh 4d": {"electrons_per_atom": 8.4, "centre_eV": -2.16, "lower_mark_eV": -3.6, "upper_mark_eV": -1.3}, "Ag 4d": {"electrons_per_atom": 9.7, "centre_eV": -5.06, "lower_mark_eV": -5.5, "upper_mark_eV": -4.2}}, "states_at_the_fermi_level_per_eV_per_atom": 0.57, "mean_states_per_eV_per_atom_in_ranges_from_the_fermi_level": {"−1.5 to 0 eV": 0.58, "−0.3 to 0 eV": 0.57, "0 to 0.3 eV": 0.64, "0 to 1.5 eV": 0.84}, "shares_at_the_fermi_level_percent": {"La 5d": 57, "Rh 4d": 9, "La 4f": 5, "Ag 4d": 3, "the rest": 27}, "states_at_the_fermi_level_per_eV_per_atom_of_its_element": {"La 5d": 0.8, "La 4f": 0.07, "Rh 4d": 0.25, "Ag 4d": 0.037}}, "structure": {"cell": {"a": 10.88, "b": 4.027, "c": 11.938, "beta": 108.43}, "sites": [["La", "4i", 0.0032, 0, 0.3391], ["La", "4i", 0.1895, 0, 0.13], ["Rh", "4i", 0.3095, 0, 0.6995], ["Ag", "4i", 0.3275, 0, 0.4552], ["Ag", "4i", 0.4603, 0, 0.1041]], "relaxed_in": "r²SCAN", "starting_structure": "a calculated one from the Alexandria database"}, "ground_state": {"method": "r²SCAN", "program": "our DFT code", "energy_above_hull_meV_per_atom": 61, "magnetic_order": "none"}, "notes_on_the_results": {"notes": ["Within 1.5 eV of the Fermi level the density of states, per eV and atom and averaged over about 0.1 eV, is highest (1.19) at +1.25 eV. Within 1.5 eV of the Fermi level it is lowest (0.43) at −1.00 eV."]}, "run_times": {"this_property": ["Our DFT code, r²SCAN single point with density of states (10 atoms, 10×10×10 k-mesh, 18×18×18 k-mesh for the density of states): 5.6 min on 16 vCPUs (Intel Xeon)."]}}